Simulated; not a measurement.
{"formula": "Ba2ZnBi2", "space_group": "Ibam", "property": "point defect", "of": {"defect": "Li on Zn's site"}, "method": {"name": "DD-RSH-CAM supercell at one k-point, with the atoms held where r²SCAN+rVV10 left them after a search in PBEsol, and corrected for its size", "program": "VASP 6.6.1, with our DFT code for the band gap and the permittivities, and pydefect 0.10.1 for the correction", "known_error": "Four deep acceptors' levels were 0.4 to 1.2 eV deeper than measured."}, "notes": ["Charges from +1 to −1 were calculated, in a supercell of 50 atoms whose images lie 13.4 Å apart. There, at one mean-value k-point, away from Γ, VASP relaxed seven defect structures with PBEsol, and then, with r²SCAN+rVV10, the best at each charge that the defect held. A relaxation stops, often at its first step in the second functional, once it is predicted to gain under 4 meV more in the first or 8 meV in the second, and that gain is counted. One that runs out of steps may have up to 50 meV left. The size correction (after Kumagai and Oba) uses a static permittivity of 17 to 26 by axis.", "VASP then ran DD-RSH-CAM on two of the defect's structures and on the perfect cell, with the atoms held. Those are the states that were stable in r²SCAN or might become so, and the hybrid hasn't tested any other charge. The valence-band top is the perfect cell's highest level, moved by r²SCAN's step from its k-point to the true top, and the gap of 0.6 eV is DD-RSH-CAM's by our DFT code. Spin–orbit coupling is left out, and may narrow that gap by up to about 1 eV. DD-RSH-CAM's share of exact exchange falls from 100% at short range to 8% at long range, which is the inverse of the crystal's electronic permittivity, and is half way between at 0.4 Å.", "Only the nearest neighbours are listed, so longer bonds may be left out.", "A shallow level's depth isn't the hybrid's own, since the model takes its mass and permittivity from the study in r²SCAN.", "The remaining notes are on the crystal's structure and ground state.", "Without spin–orbit coupling, the gap in r²SCAN+rVV10 of a compound of Pb, Bi or Po can be far wider than the real one, as it is in PbTe and Bi₂Te₃.", "With spin–orbit coupling a gap in r²SCAN+rVV10 is usually too narrow, so it needn't be nearer the real one than the gap without."], "caution": "Some of these results are doubtful; see the notes after them.", "values": {"host_band_gap_eV": 0.58, "stable_charges": [0, -1], "transition_levels": [{"charges": "0/-1", "above_valence_band_eV": 0.01, "below_conduction_band_eV": 0.57, "kind": "shallow acceptor"}]}, "structure": {"cell": {"a": 7.299, "b": 14.372, "c": 7.096}, "sites": [["Ba", "8j", 0.207, 0.3647, 0], ["Zn", "4a", 0, 0, 0.25], ["Bi", "8j", 0.2088, 0.1129, 0]], "relaxed_in": "r²SCAN+rVV10", "starting_structure": "a measured one from the Crystallography Open Database"}, "ground_state": {"method": "r²SCAN+rVV10", "program": "our DFT code", "energy_above_hull_meV_per_atom": 0, "magnetic_order": "none"}, "notes_on_the_results": {"notes": ["As the Fermi level rises through the gap, the defect's charge goes from 0 to −1. (0/−1) is shallow: no deeper state of its hole was found, and a hydrogen-like model with a calculated band mass of 0.34 free-electron masses binds it by roughly 0.011 eV. No positive state was found to be stable in the gap.", "Counting from the valence-band top, the study from r²SCAN+rVV10's energies, in HSE06's gap of 0.6 eV, has (0/−1) shallow, about 0.011 eV from the valence-band top by a hydrogen-like model.", "At a charge of −1, it has 4 Bi at 2.93 Å, 4 Ba at 3.38 Å and 2 Zn at 3.48 Å, where Zn had 4 Bi at 2.85 Å, 4 Ba at 3.39 Å and 2 Zn at 3.55 Å.", "In DD-RSH-CAM some of the charge is in a band at a charge of 0, so that state is left out.", "These further numbers aren't settled. A state at a charge of 0 isn't counted, since some of the charge is in a band. If it is counted, then by DD-RSH-CAM's own states, at 0 and −1, (0/−1) lies 0.04 eV above the valence-band top. The energy of so spread a hole depends on the cell. At its one k-point, the perfect crystal's highest filled level lies 0.19 eV below the valence-band top, and the hole gains up to 0.13 eV by exchange with itself.", "The remaining notes are on the crystal's structure and ground state.", "Spin–orbit coupling takes the ground state's density of states at the Fermi level from 0.00 to 0.07 per eV per atom."]}, "run_times": {"this_property": ["Our DFT code, r²SCAN DFPT permittivity and Born charges with their ground state (10 atoms, 120 k-points, 8×8×8 k-mesh for the density and further k-points of its own for the field's response): 2.9 min on 16 vCPUs (AMD EPYC).", "Our DFT code, RPA@r²SCAN dielectric matrix at one q-point with its ground state (10 atoms, 4 k-points, 1,553 empty bands, 150 eV screening cutoff): 1.9 min on 16 vCPUs (Intel Xeon).", "Our DFT code, DD-RSH-CAM single point (10 atoms, 48 k-points): 3.1 min on 16 vCPUs (Intel Xeon).", "Our DFT code, DD-RSH-CAM's screened stand-in single point with band energies (10 atoms, 48 k-points, bands at 2 k-points): 3.8 min on 16 vCPUs (Intel Xeon).", "Our DFT code, r²SCAN single point, 2 runs (10 atoms): 9 s (32 k-points) and 12 s (120 k-points) on 4 vCPUs (AMD EPYC).", "Our DFT code, r²SCAN single point with band energies (10 atoms, 72 k-points, bands at 80 k-points): 10 s on 16 vCPUs (AMD EPYC).", "Our DFT code, r²SCAN single point with band energies (10 atoms, 72 k-points, bands at 22 k-points): 17 s on 4 vCPUs (AMD EPYC).", "Our DFT code, HSE06 single point with band energies (10 atoms, 48 k-points, bands at 2 k-points): 96 s on 16 vCPUs (Intel Xeon).", "Our DFT code, r²SCAN single point with band energies (10 atoms, 48 k-points, bands at 4 k-points): 13 s on 4 vCPUs (Intel Xeon Platinum 8488C).", "Our DFT code, r²SCAN DFPT Γ-point phonons, permittivity and Born charges with their ground state (10 atoms, 120 k-points, 7×7×7 k-mesh for the density and further k-points of its own for the field's response): 11 s on one H100 GPU.", "pydefect, finite-size charge corrections, 7 runs: 2 to 3 s each on 4 vCPUs (Intel Xeon), summing to 15 s.", "Its runs, timed or not, include those on the perfect crystal, and the semilocal search for the defect's structures."]}}